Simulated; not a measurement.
{"formula": "Cu3MoO5(SO4)", "space_group": "Pnma", "property": "orbital make-up of the electronic states", "method": {"name": "r²SCAN+U (U = 3 eV on Cu and 2.7 eV on Mo), with Löwdin's projections of the states", "program": "our DFT code", "known_error": "In our tests on eleven compounds of Cr to Ni, VASP's U, which acts on other orbitals than our DFT code's, gave the d states 1 to 9 points more of the valence edge, in one made the lowest empty state another band's, and moved the d states' centre up by up to 0.4 eV and the anion's p down by up to 0.6 in the five where those were compared, while another choice of orbitals often changes a share by 10 to 60% of itself."}, "notes": ["Our DFT code projects the states on free atoms' orbitals, made orthogonal by Löwdin's method, and our own script averages over energy, so counts and shares are approximate.", "A shell's centre is the mean energy of the middle 80% of its filled states, over all its element's atoms, and its marks are the means around their 10% and 90% points. Its count includes its share of the bonds, so a formally empty shell has one too.", "What a shell has below the lowest energy that is counted, as in the 2s bands of N, O and F, is left out, so its count can be short.", "Energies are from the valence-band top, and states are counted down to −12 eV. A shell may have gaps between its marks, so its centre is a mean and needn't be a level. Weight in a distant band can pull a mark far out, and the centre too.", "The U lowers the filled states of the shell that it acts on and raises the empty ones, so these figures depend on its size.", "The shares of the highest filled and the lowest empty state are means over any states that are degenerate with them. Those within 0.3 eV can differ, since a flatter band nearby can outweigh that state.", "The rest of the states lies in shells that aren't named, such as most elements' outer s, or in no orbital, as between the atoms. Most metals' empty p shells aren't projected on, so their neighbours' counts and shares take in part of that weight.", "The remaining notes are on the crystal's structure and ground state.", "In our tests on ten oxides and oxychlorides of divalent Cu, the gap in r²SCAN with a U missed measured ones by 0.4 eV on average, and was from 1.0 too narrow to 0.4 too wide.", "r²SCAN+U can choose the wrong magnetic order, or give one to a crystal that really has none."], "caution": "The crystal's structure or ground state is in some doubt; see the notes after the results.", "structure": {"cell": {"a": 7.439, "b": 6.843, "c": 13.439}, "sites": [["Cu", "4a", 0, 0, 0], ["Cu", "4c", 0.1542, 0.25, 0.1657], ["Cu", "4c", 0.3298, 0.25, 0.9514], ["Mo", "4c", 0.2444, 0.25, 0.6953], ["S", "4c", 0.1714, 0.25, 0.4075], ["O", "4c", 0.0388, 0.25, 0.6308], ["O", "4c", 0.1052, 0.25, 0.0254], ["O", "4c", 0.1947, 0.25, 0.8217], ["O", "4c", 0.2354, 0.25, 0.3037], ["O", "4c", 0.4729, 0.25, 0.0866], ["O", "8d", 0.1331, 0.5337, 0.1639], ["O", "8d", 0.2426, 0.0746, 0.4591]], "relaxed_in": "r²SCAN+U (U = 3 eV on Cu and 2.7 eV on Mo)", "starting_structure": "a calculated one from the Materials Project"}, "values": {"filled_shells": {"Cu 3d": {"electrons_per_atom": 9.2, "centre_eV": -3.18, "lower_mark_eV": -5.4, "upper_mark_eV": -1.2}, "Mo 4d": {"electrons_per_atom": 3.4, "centre_eV": -4.13, "lower_mark_eV": -5.6, "upper_mark_eV": -2.2}, "S 3p": {"electrons_per_atom": 1.2, "centre_eV": -6.9, "lower_mark_eV": -7.7, "upper_mark_eV": -3.4}, "O 2p": {"electrons_per_atom": 4.9, "centre_eV": -3.02, "lower_mark_eV": -6.6, "upper_mark_eV": -0.7}}, "shares_within_0.3_eV_of_the_valence_band_top_percent": {"O 2p": 70, "Cu 3d": 25, "Mo 4d": 1, "the rest": 4}, "shares_within_0.3_eV_of_the_conduction_band_bottom_percent": {"Cu 3d": 68, "O 2p": 19, "Mo 4d": 5, "the rest": 8}, "shares_of_the_highest_filled_state_percent": {"O 2p": 69, "Cu 3d": 28, "the rest": 3}, "shares_of_the_lowest_empty_state_percent": {"Cu 3d": 67, "O 2p": 17, "Mo 4d": 8, "the rest": 8}}, "ground_state": {"method": "r²SCAN+U", "program": "our DFT code", "energy_above_hull_meV_per_atom": 0, "magnetic_order": "antiferromagnetic", "kind_of_order_is_decided_in_this_method": false}, "notes_on_the_results": {"notes": ["The remaining notes are on the crystal's structure and ground state.", "The magnetic order is undecided, since the lowest states are too close to rank with confidence.", "The electrons with a U may settle in several states, and this is the lowest that a search found in this cell."]}, "run_times": {"this_property": ["Our DFT code, r²SCAN+U single point with density of states (56 atoms, 48 k-points, 320-point k-mesh for the density of states, spin-polarised): 27 min on 16 vCPUs (Intel Xeon)."]}}